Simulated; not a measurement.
{"formula": "Y4Au2In5", "space_group": "P2/m", "property": "orbital make-up of the electronic states", "method": {"name": "r²SCAN, with Löwdin's projections of the states", "program": "our DFT code", "known_error": "In our tests on 61 crystals, our DFT code and VASP agreed within 0.05 eV on a centre and 1 point on a share nine times in ten, but another choice of orbitals often changes a share by 10 to 60% of itself, and typically moves a centre by 0.1 eV, or by 0.3 for an early metal's d and 0.7 for a metal's p."}, "notes": ["Our DFT code projects the states on free atoms' orbitals, made orthogonal by Löwdin's method, and our own script averages over energy, so counts and shares are approximate.", "A shell's centre is the mean energy of the middle 80% of its filled states, over all its element's atoms, and its marks are the means around their 10% and 90% points. Its count includes its share of the bonds, so a formally empty shell has one too.", "Energies are from the Fermi level, and states are counted down to −12 eV, or −17 for Y 4d, In 5s and In 5p. A shell may have gaps between its marks, so its centre is a mean and needn't be a level. Weight in a distant band can pull a mark far out, and the centre too.", "Densities of states are of both spins, and are converged to about 5%, except beside narrow peaks and in dips. Those at the Fermi level are averaged over about 0.1 eV, so beside a steep edge they take in its tail.", "The rest of the states lies in shells that aren't named, such as most elements' outer s, or in no orbital, as between the atoms. Most metals' empty p shells aren't projected on, so their neighbours' counts and shares take in part of that weight.", "The d shell of Y is wide enough to take in part of the neighbours' states, so its weight in the filled states and at the Fermi level can be too high.", "These states are calculated without spin–orbit coupling, which would split Au 5d and In 5p."], "values": {"filled_shells": {"Y 4d": {"electrons_per_atom": 2.1, "centre_eV": -2.3, "lower_mark_eV": -6.0, "upper_mark_eV": -0.2}, "Au 5d": {"electrons_per_atom": 9.5, "centre_eV": -5.29, "lower_mark_eV": -6.2, "upper_mark_eV": -4.3}, "In 5s": {"electrons_per_atom": 1.2, "centre_eV": -5.61, "lower_mark_eV": -7.8, "upper_mark_eV": -2.4}, "In 5p": {"electrons_per_atom": 2.2, "centre_eV": -2.42, "lower_mark_eV": -6.3, "upper_mark_eV": -0.5}}, "states_at_the_fermi_level_per_eV_per_atom": 0.56, "mean_states_per_eV_per_atom_in_ranges_from_the_fermi_level": {"−1.5 to 0 eV": 0.58, "−0.3 to 0 eV": 0.61, "0 to 0.3 eV": 0.52, "0 to 1.5 eV": 0.5}, "shares_at_the_fermi_level_percent": {"Y 4d": 52, "In 5p": 32, "In 5s": 4, "Au 5d": 2, "the rest": 10}, "states_at_the_fermi_level_per_eV_per_atom_of_its_element": {"Y 4d": 0.8, "Au 5d": 0.068, "In 5s": 0.044, "In 5p": 0.39}}, "structure": {"cell": {"a": 7.706, "b": 3.637, "c": 9.814, "beta": 94.78}, "sites": [["Y", "2m", 0.261, 0, 0.5607], ["Y", "2m", 0.3195, 0, 0.1317], ["Au", "2n", 0.4284, 0.5, 0.362], ["In", "1b", 0, 0.5, 0], ["In", "2n", 0.0447, 0.5, 0.3138], ["In", "2n", 0.3253, 0.5, 0.8492]], "relaxed_in": "r²SCAN", "starting_structure": "a calculated one from the Alexandria database"}, "ground_state": {"method": "r²SCAN", "program": "our DFT code", "energy_above_hull_meV_per_atom": 60, "magnetic_order": "none"}, "notes_on_the_results": {"notes": ["Within 1.5 eV of the Fermi level the density of states, per eV and atom and averaged over about 0.1 eV, is highest (0.63) at −1.20 eV. Within 1.5 eV of the Fermi level it is lowest (0.37) at +1.25 eV."]}, "run_times": {"this_property": ["Our DFT code, r²SCAN single point with density of states (11 atoms, 200 k-points, 1,134-point k-mesh for the density of states): 46 s on 16 vCPUs (AMD EPYC)."]}}